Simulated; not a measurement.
{"formula": "Mg2GeS4", "space_group": "Pnma", "property": "point defect", "of": {"defect": "Yb on Mg's site", "site": ["Mg", "4a", 0, 0, 0]}, "method": {"name": "r²SCAN supercell at one k-point, searched from several starting structures in PBEsol, corrected for its size, and set against HSE06's band edges", "program": "VASP 6.6.1, with our DFT code for the band edges and the permittivity, and pydefect 0.10.1 for the correction", "known_error": "Levels of a 4f shell weren't checked against measurement, but in r²SCAN Eu's lay 1.1 and 2.9 eV nearer the valence band, in two crystals, than an empirical model of spectra puts them; formation energies were 0.5 eV off for Schottky and Frenkel pairs, nearly all in halides, and a like calculation of neutral oxygen vacancies was 0.8 eV off."}, "notes": ["An electron that might trap itself beside it wasn't sought. Only the nearest neighbours are listed, so longer bonds may be left out.", "The remaining notes are on the crystal's structure and ground state.", "The gap in r²SCAN is typically 20 to 30% too narrow, by our tests."], "caution": "Some of these results are doubtful; see the notes after them.", "values": {"stable_charges": null, "transition_levels": null, "formation_energy_with_fermi_level_at_valence_band_top_eV": null, "formation_energy_with_fermi_level_in_mid_gap_eV": null}, "structure": {"cell": {"a": 12.83, "b": 7.463, "c": 6.024}, "sites": [["Mg", "4a", 0, 0, 0], ["Mg", "4c", 0.2307, 0.25, 0.4957], ["Ge", "4c", 0.4107, 0.25, 0.913], ["S", "4c", 0.0685, 0.25, 0.744], ["S", "4c", 0.4075, 0.25, 0.2763], ["S", "8d", 0.167, 0.5179, 0.2492]], "relaxed_in": "r²SCAN", "starting_structure": "a calculated one from the Materials Project"}, "ground_state": {"method": "r²SCAN", "program": "our DFT code", "energy_above_hull_meV_per_atom": 0, "magnetic_order": "none"}, "notes_on_the_results": {"notes": ["Charges from +2 to −2 were calculated, in a supercell of 56 atoms whose images lie 9.6 Å apart. There, at one mean-value k-point, away from Γ, VASP relaxed 18 defect structures with PBEsol, and then, with r²SCAN, the best at each charge that the defect held. A relaxation stops, often at its first step in the second functional, once it is predicted to gain under 4 meV more in the first or 8 meV in the second, and that gain is counted. One that runs out of steps may have up to 50 meV left. The size correction (after Kumagai and Oba) uses a static permittivity of 8.8 to 10.0 by axis. Of two sites it is on the one that is lowest at a charge of 0, by 0.16 eV in PBEsol. Its other charges were started only there, and on another site its levels may differ.", "The band edges are HSE06's, by our DFT code, 3.5 eV apart. Aligned by the mean electrostatic potential, HSE06's valence-band top lies 0.46 eV below r²SCAN's, and its conduction-band bottom 0.24 eV above r²SCAN's, whose gap is 2.80 eV with the supercell's settings. Unless it is said below, a deep level stays put while those edges move, so its depth changes by that edge's shift.", "The defect's levels aren't settled, since at a charge of −2 a run didn't finish or didn't settle.", "The study goes on without counting those runs of the defect, so none of the numbers below is settled. As the Fermi level rises through the gap, the defect's charge goes from +1 to 0. (+1/0) lies 1.70 eV above the valence-band top and 1.80 eV below the conduction-band bottom.", "At a charge of 0, it has 6 S at 2.69 to 2.74 Å, where Mg had 6 S at 2.58 to 2.62 Å. At a charge of +1, with one unpaired electron and 81% of the atoms' spin on one Yb, it has 6 S at 2.67 to 2.70 Å, where Mg had 6 S at 2.58 to 2.62 Å.", "Formation energy, not settled: 0.52 eV with the Fermi level in mid-gap (−1.17 eV at the valence-band top and 0.52 eV at the conduction-band bottom), under the conditions of growth that favour the defect most, with chemical potentials, counted from the elements at 0 K, of −4.46 eV for Yb and −2.88 eV for Mg, in equilibrium with elemental Ge, solid GeS₂ from the Materials Project and solid Yb₆MgS₈ (structure by analogy). Where the energy is below zero, the defect would form until it had moved the Fermi level.", "At a charge of +1 the defect can capture an electron from the conduction-band bottom, which frees 1.80 eV. Its luminescence isn't settled, since its levels aren't, so these numbers are only for information. The atoms then move, by 0.8 amu^½ Å in mass-weighted distance, and give 0.15 eV to phonons, so the emission peaks at 1.65 eV. Of that relaxation, 0.14 eV is the correction for the cell's size, mostly for the ions' polarisation beyond it. The motion and its forces are only those within the cell. They relax too little within the cell for the phonons' energy to be told from noise, but by a classical estimate the band is 0.21 eV wide at half its height at 300 K. The two states' parabolas cross 4.5 eV up, which is the classical barrier to capture without light. Any error in HSE06's gap passes into these energies.", "At a charge of −2 at least one starting structure didn't settle, or rearranged the whole cell, and is left out. Where Yb has a partly filled d or f shell, its levels are less sure, since r²SCAN misplaces such a shell. Spin–orbit coupling is left out, though it is strong in the f shell of Yb."]}, "run_times": {"this_property": ["Our DFT code, r²SCAN single point (28 atoms, 18 k-points): 12 s on 4 vCPUs (AMD EPYC).", "Our DFT code, HSE06 single point with band energies (28 atoms, 18 k-points, bands at 1 k-point): 98 s on 32 vCPUs (AMD EPYC).", "Our DFT code, r²SCAN single point with band energies (28 atoms, 32 k-points, bands at 4 k-points): 22 s on 4 vCPUs (AMD EPYC).", "Our DFT code, r²SCAN DFPT Γ-point phonons, permittivity and Born charges with their ground state (28 atoms, 36 k-points, further k-points of its own for the field's response): 2.9 min on 16 vCPUs (AMD EPYC).", "pydefect, finite-size charge corrections, 16 runs: 2 to 3 s each on 4 vCPUs (AMD EPYC), summing to 40 s.", "Its runs, timed or not, include those on the perfect crystal, and any on an element, but not those behind its hull of competing phases."]}}